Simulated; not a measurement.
{"formula": "Sr12Ca3Mg", "space_group": "P4/mmm", "property": "electric field gradients and quadrupole couplings", "method": {"name": "r²SCAN", "program": "dft", "known_error": "In our tests on 74 crystals, none a known magnet or with a U, 83 quadrupole couplings lay typically 10% from the measured ones, but small ones can be far off, and in four salts with nearly degenerate d orbitals Fe's Mössbauer splittings were mostly 1.6 to 3 times too large."}, "notes": ["The gradients are for atoms at rest. Vzz is the tensor's principal value of largest size. A coupling is the size of eQVzz/h, for the isotope's tabulated quadrupole moment Q (Stone, IAEA, INDC(NDS)-0833, 2021). A site's number counts its element's sites in the structure's order.", "The gradients are those of the magnetic state, whose order, uneven filling of the orbitals or slight distortion can give a site a gradient or an asymmetry that the structure's symmetry forbids. Where it makes a site's atoms differ, the largest is given. An NQR line leaves out the hyperfine field of that order, which would split it."], "caution": "Some of these results are doubtful; see the notes after them.", "values": {"sites": {"Sr1": {"Vzz_1e21_V_per_m2": null}, "Sr2": {"Vzz_1e21_V_per_m2": 0.46, "asymmetry": 0.0, "isotope": "87Sr", "quadrupole_coupling_size_MHz": 3.43, "highest_NQR_line_MHz": 0.571}, "Sr3": {"Vzz_1e21_V_per_m2": -0.21, "asymmetry": 0.0, "isotope": "87Sr", "quadrupole_coupling_size_MHz": 1.57, "highest_NQR_line_MHz": 0.262}, "Sr4": {"Vzz_1e21_V_per_m2": 0.55, "asymmetry": 0.52, "isotope": "87Sr", "quadrupole_coupling_size_MHz": 4.09, "highest_NQR_line_MHz": 0.666}, "Sr5": {"Vzz_1e21_V_per_m2": 0.75, "asymmetry": 0.59, "isotope": "87Sr", "quadrupole_coupling_size_MHz": 5.52, "highest_NQR_line_MHz": 0.893}, "Ca1": {"Vzz_1e21_V_per_m2": null}, "Ca2": {"Vzz_1e21_V_per_m2": 0.03}, "Mg": {"Vzz_1e21_V_per_m2": 0.47, "asymmetry": 0.0, "Vzz_axis": "along c", "isotope": "25Mg", "quadrupole_coupling_size_MHz": 2.28, "highest_NQR_line_MHz": 0.684}}}, "structure": {"cell": {"a": 5.939, "c": 23.291}, "sites": [["Sr", "1a", 0, 0, 0], ["Sr", "1b", 0, 0, 0.5], ["Sr", "2g", 0, 0, 0.26], ["Sr", "4i", 0, 0.5, 0.1296], ["Sr", "4i", 0, 0.5, 0.3875], ["Ca", "1c", 0.5, 0.5, 0], ["Ca", "2h", 0.5, 0.5, 0.2582], ["Mg", "1d", 0.5, 0.5, 0.5]], "relaxed_in": "r²SCAN", "starting_structure": "a calculated one from the Alexandria database"}, "ground_state": {"method": "r²SCAN", "program": "dft", "energy_above_hull_meV_per_atom": 43, "magnetic_order": "ferromagnetic", "kind_of_order_is_decided_in_this_method": false}, "notes_on_the_results": {"notes": ["In 10²¹ V/m², Vzz comes out as +0.4 (asymmetry 0.00) at Sr1 and −0.12 (asymmetry 0.00) at Ca1. That isn't given as a value, since it changes much with the k-points.", "At Sr2, Sr3, Sr4, Sr5 and Ca2, a coarser mesh of k-points may change the gradient by up to a quarter, or by 0.04 × 10²¹ V/m² where it is small.", "At Ca2 the asymmetry comes out as 0.00, and 43Ca's coupling and highest NQR line as 0.027 and 0.006 MHz. Only Vzz is given as a value, and it shows only that the gradient is near zero, since in a metal so small a one may be mostly the k-mesh's noise.", "The remaining notes are on the crystal's structure and ground state.", "The magnetic order is undecided, since the lowest states are too close to rank with confidence. DFT often gives a metal weak moments that the real one lacks, so this one's may not be real."]}, "run_times": {"this_property": ["r²SCAN single point with electric field gradients, 2 runs (16 atoms, spin-polarised): 2.5 min (256 k-points) and 16 min (144 k-points) on 16 vCPUs (AMD EPYC)."]}}